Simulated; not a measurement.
{"formula": "Zr3Ru2Rh", "space_group": "P4/mmm", "property": "optical response and colour of a metal", "method": {"name": "r²SCAN", "program": "dft", "known_error": "In our tests on 21 metals, its reflectance near 633 nm missed the measured one by 4 percentage points in the median, but by 19 to 28 in copper, TiN and AuAl₂, and in an earlier test by 38 in VN."}, "notes": ["The spectrum is that of independent particles, without local fields or spin–orbit coupling. The free electrons' damping isn't calculated, but taken as 0.1 eV. The transitions between bands are smeared by 0.1 eV, and their lifetimes, which would smooth peaks and dips, are left out.", "A reflectance is a flat surface's at normal incidence, and the colour is that of its mirror reflection in daylight. They and ε are means over polarisations. The film is free-standing and has that mean ε, and the sunlight is AM1.5G. The sphere is far smaller than the wavelength, and a value for a range is a mean over photon energy. The dip is the lowest clear local minimum from 390 to 750 nm, and its place is only rough.", "The lowest plasmon is taken as the first energy at which ε₁ rises through zero with an ε₂ under 2, or under 5 if that zero is sharp. The strongest peak of energy loss can lie far higher. Over 8 eV ε₁ often grazes zero, so the plasmon can be many eV wide, and another zero could have counted. Its energy hasn't been tested against measurement."], "structure": {"cell": {"a": 3.275, "c": 9.741}, "sites": [["Zr", "1a", 0, 0, 0], ["Zr", "2g", 0, 0, 0.3322], ["Ru", "2h", 0.5, 0.5, 0.168], ["Rh", "1d", 0.5, 0.5, 0.5]], "relaxed_in": "r²SCAN", "starting_structure": "a calculated one from the Alexandria database"}, "values": {"unscreened_plasma_energy_of_free_electrons_eV": 4.44, "least_unscreened_plasma_energy_over_polarisations_eV": 4.35, "polarisation_of_plasmon_and_onset": "none, as they are those of the mean ε", "lowest_plasmon_eV": 11.61, "interband_onset_eV": null, "reflectance_percent": {"450 nm": 45, "550 nm": 45, "633 nm": 51, "650 nm": 52}, "permittivity_at_633_nm": {"ε1": 0.73, "ε2": 18}, "dip_in_reflectance": {"wavelength_nm": 530, "reflectance_percent": 44}, "interband_ε2": {"0.5 eV": 81, "0.75 eV": 44, "1 eV": 29, "1.25 eV": 26, "1.5 eV": 24, "2 eV": 17, "3 eV": 16, "5 eV": 13}, "colour_CIELAB": {"L*": 74, "a*": 4, "b*": 1, "C*": 4}, "sunlight_absorbed_by_an_opaque_piece_percent": 43, "daylight_through_a_10_nm_film_percent": 28, "width_of_hyperbolic_range_eV": 0.0, "absorption_of_a_small_sphere_in_water_um2_per_um3": {"400 to 700 nm": 12, "700 to 1350 nm": 5.6}, "mean_interband_ε2_from_800_to_2500_nm": 37}, "ground_state": {"method": "r²SCAN", "program": "dft", "energy_above_hull_meV_per_atom": 26, "magnetic_order": "none"}, "notes_on_the_results": {"notes": ["The free electrons' plasma energy is 4.44 eV (4.5 across c and 4.3 along c). The mean ε₁ first rises through zero at 1.86 eV, but with an ε₂ of 19 that is too damped to count as a plasmon. The lowest zero that is sharp, or has little loss, is the plasmon at 11.61 eV.", "Up to 8 eV, the mean ε₂ of the transitions between bands has a local peak of 23 at 3.7 eV. It is already over 1 at 0.3 eV, the lowest energy that is looked at, so no onset is given. A clear window, in which it stays under 1 just above the plasmon, is looked for only where the plasmon lies under 5 eV.", "The absorption of a small sphere of it in water has no strong, clear peak between 0.5 and 5 eV, but rises to 40 μm² per μm³ by 5 eV. The sphere's plasmon needs ε₁ near −3.5 and a small ε₂.", "From 1.49 eV to 1.67 eV, ε₁ is negative for one polarisation and positive for another, and that is the widest of several such stretches. But to count as hyperbolic it has to be larger in size than ε₂ in both, and no such range is 0.05 eV wide. Within that stretch it comes nearest at 1.56 eV, where ε is 0.54 + 24i across c and −2.9 + 24i along c."]}, "run_times": {"this_property": ["r²SCAN single point with independent-particle optics (6 atoms, 588 k-points, 147-point k-mesh for the optics, 106 bands, k·p interpolation between the k-points): 44 s on 4 vCPUs (AMD EPYC)."]}}